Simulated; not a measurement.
{"formula": "Ti3TaRu2", "space_group": "P4/mmm", "property": "relaxed structure and formation energy", "method": {"name": "r²SCAN", "program": "dft", "known_error": "On alloys and other crystals with few anions or none in our tests, it missed measured formation enthalpies by 0.05 eV per atom and volumes by 1.5% on average. Its competing phases and elements may have used any of our builds. Put on one zero, their energies agreed within 0.13 meV per atom in nine of ten, but about one magnetic run in fifty ended in another state."}, "notes": ["A learned potential took the relaxation's first steps, and DFT finished it. No distortion of lower symmetry was looked for, except any that an order of spins or orbitals brings, so the crystal may be unstable against one.", "The values with spin–orbit coupling rest on a further run, with no atom moved. All the others leave it out.", "The hull is built from a list of measured and predicted phases of these elements, in the same method. Most of those were relaxed by a learned potential and then loosely by DFT, which in a few left the potential's cell as it was.", "In our tests the cohesive energies of 22 transition metals missed by 0.4 eV per atom on average, and a compound carries its elements' errors in proportion.", "The states at the Fermi level are averaged over about 0.1 eV.", "A label such as Ti1 counts that element's sites, in the structure's order.", "The formation energy is relative to ω-Ti (lower in r²SCAN than its usual form), bcc Ta and hcp Ru.", "Our list of phases has no other structure of this formula, so none was compared."], "values": {"formation_energy_eV_per_atom": -0.547, "energy_above_hull_meV_per_atom": 28, "cohesive_energy_eV_per_atom": 6.31, "band_gap_eV": 0.0, "states_at_fermi_level_per_eV_per_atom": 0.68, "unenhanced_sommerfeld_coefficient_mJ_per_K2_per_mol_of_atoms": 1.61, "density_g_per_cm3": 9.46, "volume_Å3_per_atom": 15.4, "magnetic_order": "none", "formation_energy_with_spin_orbit_eV_per_atom": -0.55, "band_gap_with_spin_orbit_eV": 0.0, "states_at_fermi_level_with_spin_orbit_per_eV_per_atom": 0.67, "dimensions_of_bonding": 3, "is_polar": false, "nearest_neighbours_Å": {"Ti–Ru": 2.65, "Ti–Ta": 2.85}, "neighbours": {"Ti1": "8 Ru at 2.66 Å and 6 Ti (2 at 3.05 and 4 at 3.07 Å)", "Ti2": "4 Ru at 2.65 Å, 4 Ta at 2.85 Å and 5 Ti (1 at 3.05 and 4 at 3.07 Å)", "Ta": "8 Ti at 2.85 Å, 4 Ta at 3.07 Å and 2 Ru at 3.36 Å", "Ru": "8 Ti (4 at 2.65 and 4 at 2.66 Å), 5 Ru at 3.07 Å and 1 Ta at 3.36 Å"}, "lowest_mixture_of_other_formulas": [{"formula": "Ti3Ru2", "space_group": "I4/mmm", "share_of_atoms": 0.833, "formation_energy_eV_per_atom": -0.688, "structure_is_from": "our own calculations"}, {"formula": "Ta", "space_group": "P-42_1m", "share_of_atoms": 0.167, "formation_energy_eV_per_atom": -0.01, "lies_below_the_elements_reference": true, "structure_is_from": "the Materials Project"}], "energy_above_that_mixture_meV_per_atom": 28}, "structure": {"cell": {"a": 3.071, "c": 9.799}, "sites": [["Ti", "1a", 0, 0, 0], ["Ti", "2g", 0, 0, 0.3111], ["Ta", "1d", 0.5, 0.5, 0.5], ["Ru", "2h", 0.5, 0.5, 0.1567]], "relaxed_in": "r²SCAN", "before_relaxation": {"source": "a calculated one from the Alexandria database", "space_group": "P4/mmm", "cell": {"a": 3.089, "c": 9.796}, "sites": [["Ti", "1a", 0, 0, 0], ["Ti", "2g", 0, 0, 0.3131], ["Ta", "1d", 0.5, 0.5, 0.5], ["Ru", "2h", 0.5, 0.5, 0.1574]]}}, "notes_on_the_results": {"notes": ["No lower state came from starting with parallel or opposed spins."]}, "run_times": {"relaxation_and_ground_state": ["The learned potential PET-MAD, first guess at the structure, which DFT may not use (6 atoms): 10 s on 4 vCPUs (Intel Xeon).", "r²SCAN single point, 13 runs: from 6 s (6 atoms, 384 k-points, light settings) to 25 s (12 atoms, 200 k-points, spin-polarised, light settings) on 4 vCPUs (AMD EPYC), summing to 2.7 min.", "r²SCAN relaxation (6 atoms, 392 k-points, 5 steps): 13 s on 4 vCPUs (AMD EPYC).", "r²SCAN relaxation (6 atoms, 972 k-points, 3 steps): 7 s on 16 vCPUs (AMD EPYC).", "r²SCAN single point with band energies (6 atoms, 486 k-points, bands at 234 k-points): 16 s on 4 vCPUs (AMD EPYC).", "r²SCAN single point with density of states (6 atoms, 200 k-points, 1,600-point k-mesh for the density of states): 12 s on 4 vCPUs (AMD EPYC).", "r²SCAN+SOC single point with density of states (6 atoms, 200 k-points, 1,600-point k-mesh for the density of states): 13 s on 16 vCPUs (AMD EPYC).", "Together these used 20 vCPU-minutes."]}}